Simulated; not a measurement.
{"film": "amorphous In–Ga oxide (In:Ga = 1:2)", "defect": "an oxygen vacancy", "series": "Oxygen vacancies in amorphous In–Ga oxide (In:Ga = 1:2), from site to site", "method": "Plane-wave PAW DFT in our DFT code, at the one k-point (¼, ¼, ¼) and at the film's own fixed lattice. r²SCAN found the structures, with the middle of a smooth cutoff at 330 eV in the searches and then at 540 eV. HSE06, DD-PBE0 and HISS are single points at those structures, at 510 eV. DD-PBE0 has 1/ε∞ = 0.284 of exact exchange, by the film's calculated ε∞, and HISS is a double range-separated hybrid. An even number of electrons was relaxed without spin, and then tested for a lower magnetic state in r²SCAN, but in the hybrids only at saddles with a narrow gap. \"HSE06, relaxed\" is no single point, but has each structure converged again in HSE06. At each charge DFT relaxed starting structures about the site, and for a full shell that stayed there a learned potential proposed more. The lowest form at the site was taken, which needn't be the lowest in the cell. Where hops were searched, it then settled, step by step, into any lower minimum that it reaches with its electrons kept, either over less than 0.2 eV or, if that minimum is no hop away, by a way no higher than its lowest hop. Values are for the settled form unless they say otherwise. A vacancy lies at that O site of the perfect film which is left over when all O are matched to those by the least movement, so it can move while trapped electrons stay on some of the same metals. An ionised one often settles at another site, and its main level then includes that move. Annealing, which wasn't done, would let an ionised one find lower sites and the glass close up further about it, and so raise its levels. A formation energy has the Fermi level at the conduction edge, counts O from ½O₂ and H from ½H₂ at rest, and has Kumagai and Oba's correction for a charge's images. A level (q/q′) is the Fermi level at which those charges tie. Levels are counted from the same method's conduction edge in the perfect cell, with its atoms at rest, so a negative one is in the gap and a positive one in the band. That edge is at Γ, from a 2×2×2 mesh. Electrons that spread over more than a quarter of the atoms are the band's, and give no value. Atoms' shares and charges, lengths and harmonic wavenumbers are r²SCAN's. A free energy adds the ideal gas and three modes for each atom that comes or goes, and no other change in the film's vibrations or edges. To see whether the glass itself had relaxed, each full shell's form was undone, with any missing O put back in the best of up to 25 holes. A form one hop away wasn't, and may include such a gain. It's the end of one of the lowest few hops, and others may end lower. In, Ga and Zn count as bonded to O within 2.65, 2.35 and 2.5 Å, and to H within 2.45, 2.2 and 2.25. A bond to O is broken or made if it passes that by 0.15 Å on both sides. Coordinates are in Å from the O, the vacant site, the H or the middle of two H.", "film's_making": "The film is modelled by 8 cubic, periodic and stoichiometric cells of 180 atoms, with no surface and no hydrogen of their own. A learned potential cooled each from a melt, at 10 K/ps from 1,900 to 700 K, at no pressure. r²SCAN relaxed the cells to zero pressure, though a cube keeps a shear stress of about 1 GPa, and aged them: it put a vacancy (neutral, and +2) or a proton at each O, or a hydride beside each metal atom, relaxed, undid that and relaxed again, and kept any form that was over 0.04 eV lower with no O–O or metal–metal bond. A wider search can still find lower ones. A sputtered or ALD film isn't made so, and its structure may differ.", "known_errors": "At 34 sites r²SCAN's search was repeated with twice the effort and another seed. Of their 60 forms, 49 kept their energy within 0.05 eV. Seven came out lower, by up to 0.4 eV (about 30% of r²SCAN's gap), and four higher, by up to 0.75. Forms in five compositions were relaxed again in cells eight times as large, in r²SCAN at the lower cutoff and with no new search. Some bare vacancies then gave their electrons to the band, and fell by 0.4 to 1.5 eV (30% of r²SCAN's gap or more), so the small cell can hold forms that a film wouldn't. They were all three neutral ones whose filled level lay within 0.3 eV of the conduction edge, three of 13 from there to 0.7, and seven of nine at +1 within 0.6, but none of 13 deeper forms. With electrons kept at the defect, 39 levels moved by 0.05 eV (root mean square; 4% of that gap), and 81 formation energies by 0.06, but 20 others, in which more than five atoms move over 0.5 Å, by 0.18 (15%). At the same structures, 16 r²SCAN levels differed in VASP by 0.04 eV, and 40 formation energies by 0.07 (root mean squares; 3 and 5% of the gap). From each method's conduction edge, 29 levels lay on average 0.57 eV higher in r²SCAN than in the RPA with G₀W₀'s edge, and 0.40 higher in HSE06 (19 and 14% of G₀W₀'s gap). DD-PBE0's and HISS's differed from the RPA's by 2 and 5% of it (root mean squares), though their gaps are 17% wider. Where the ionised vacancy barely stays at its site, how far it settles depends on the search. ", "lab_check": "We found no measured thermodynamic level or formation energy of this defect in an amorphous film, so those and their trends with composition are unchecked. In crystalline ZnO, each method makes the vacancy deep, with no stable +1 charge, as is observed. Its filled level's depth there was 32% (1.0 eV) less than its absorption peak's energy in HSE06, which misses our bar of 0.8 eV, and 9 to 11% less in DD-PBE0 and HISS. With no bar set, 53 neutral vacancies' filled levels in amorphous InGaZnO₄ were compared with the mean optical depths of states in two sorts of transistor, which were put down to vacancies only by comparison with DFT. On average HSE06's were 17 and 31% too shallow, DD-PBE0's 36 and 13% too deep, and HISS's within 15%. HSE06's gap of amorphous InGaZnO₄ is 21% under measured ones, and DD-PBE0's and HISS's are 8 to 9% over.", "cell": {"atoms": "In24 Ga48 O108", "side_Å": 13.11, "film's_density_g/cm³": 5.82}, "site": "cell 7, site 131 (InGa2), an O that was chosen at random, apart from its cell's others", "that_O_in_the_perfect_film": {"its_metals_(and_how_many_O_each_has)": "Ga at 1.81 Å (4 O), Ga at 1.86 Å (4 O), In at 2.06 Å (6 O)", "Bader_charge_e": -1.32, "electron's_potential_energy_over_the_mean_at_O_eV": -0.14, "atoms_within_3.5_Å_xyz": "O 0.00 0.00 0.00; Ga 0.97 -0.86 -1.25; Ga -1.64 -0.78 0.38; In 0.30 1.29 1.58; O -1.64 0.21 2.01; O -0.36 -1.98 -1.91; O 1.33 0.46 -2.46; O 2.10 -0.44 1.88; O -1.27 -2.55 0.66; O -1.34 1.52 -2.26; O -1.52 2.48 0.88; O -2.80 -0.60 -1.02; O 2.35 -2.01 -0.89; Ga 0.41 2.06 -2.46; In -1.71 -0.52 -2.90"}, "cell's_gap_eV": {"r²SCAN": 1.77, "HSE06": 2.87, "DD-PBE0": 3.91, "HISS": 3.87, "HSE06, relaxed": 2.91}, "calculated_static_permittivity_in_the_correction": 12.8, "charges": [{"charge": "+2", "starting_structures": "29, of which 4 went to another place or bonding", "film's_change": {"furthest_move": "Ga by 1.33 Å", "move_over_0.5_Å": "2 Ga and 2 O", "bonds_broken": "2 In–O and 3 Ga–O", "bonds_made": "4 Ga–O"}, "atoms_within_3.5_Å_xyz": "O 1.52 -0.25 0.70; Ga 1.15 -0.86 -1.07; In 0.30 1.28 1.58; O -1.56 0.14 1.84; O -0.28 -1.82 -1.78; Ga -2.31 -1.06 0.55; O -1.17 1.40 -1.90; O -1.17 -2.44 0.68; O 1.45 0.45 -2.36; O -1.46 2.48 0.92; O -2.84 -0.64 -1.13; Ga 0.47 2.02 -2.41; In -1.59 -0.45 -2.88; O 2.38 -2.19 -0.97", "formation_energy_eV": {"r²SCAN": 4.28, "HSE06": 4.54, "DD-PBE0": 5.5, "HISS": 5.8, "HSE06, relaxed": 4.6}, "of_which_the_images'_correction_in_r²SCAN_eV": 0.44, "a_lower_form_one_hop_away": {"hop": "the vacancy moves", "barrier_in_r²SCAN_eV": 0.87, "formation_energy_eV": {"r²SCAN": 3.7, "HSE06": 3.98, "DD-PBE0": 4.94, "HISS": 5.28, "HSE06, relaxed": 4.05}}}, {"charge": "+1", "starting_structures": "7, of which 5 gave electrons to the conduction band", "trapped_electrons": {"of_the_highest_filled_level": "Ga with 3 O has 27% (and gains 0.47 e), In with 5 O has 15% (and gains 0.25 e)", "closest_of_those_metals": "Ga–In at 3.19 Å, against 3.62 in the perfect film"}, "film's_change": {"furthest_move": "Ga by 0.71 Å", "move_over_0.5_Å": "1 Ga", "bonds_broken": "1 Ga–O", "bonds_made": "1 Ga–O"}, "trapped_electrons'_Kohn–Sham_level_eV": {"r²SCAN": -1.29, "HSE06": -1.94, "DD-PBE0": -2.89, "HISS": -2.62, "HSE06, relaxed": -1.91}, "formation_energy_eV": {"r²SCAN": 4.53, "HSE06": 4.67, "DD-PBE0": 5.19, "HISS": 5.54, "HSE06, relaxed": 4.7}, "of_which_the_images'_correction_in_r²SCAN_eV": 0.11}, {"charge": "0", "starting_structures": "31, of which 6 gave electrons to the conduction band", "trapped_electrons": {"of_the_highest_filled_level": "Ga with 3 O has 22% (and gains 0.65 e), In with 4 O has 18% (and gains 0.54 e)", "closest_of_those_metals": "Ga–In at 2.70 Å, against 3.62 in the perfect film"}, "film's_change": {"furthest_move": "Ga by 0.68 Å", "move_over_0.5_Å": "1 Ga and 1 In", "bonds_made": "1 Ga–O"}, "atoms_within_3.5_Å_xyz": "Ga 0.85 -0.71 -0.97; In 0.43 0.99 1.08; O -1.57 0.20 1.86; Ga -2.26 -1.01 0.59; O -0.35 -1.92 -1.82; O 1.23 0.44 -2.42; O 2.14 -0.53 1.89; O -1.29 -2.52 0.68; O -1.31 1.51 -2.17; O -1.50 2.52 0.79; O -2.84 -0.62 -1.10; O 2.27 -1.96 -0.82; Ga 0.41 2.08 -2.51; In -1.63 -0.50 -2.89; O 1.72 2.56 1.43", "trapped_electrons'_Kohn–Sham_level_eV": {"r²SCAN": -1.26, "HSE06": -1.95, "DD-PBE0": -2.88, "HISS": -2.58, "HSE06, relaxed": -2.03}, "formation_energy_eV": {"r²SCAN": 3.69, "HSE06": 3.5, "DD-PBE0": 3.57, "HISS": 3.92, "HSE06, relaxed": 3.49}}], "level_(+2/0)_from_the_conduction_edge_eV": {"r²SCAN": -0.29, "HSE06": -0.52, "DD-PBE0": -0.97, "HISS": -0.94, "HSE06, relaxed": -0.56}, "that_level_with_the_lower_forms_one_hop_away_eV": {"r²SCAN": 0.0, "HSE06": -0.24, "DD-PBE0": -0.69, "HISS": -0.68, "HSE06, relaxed": -0.28}, "stable_charge_at_the_conduction_edge,_before_any_hop": {"r²SCAN": "0", "HSE06": "0", "DD-PBE0": "0", "HISS": "0", "HSE06, relaxed": "0"}, "those_methods_agree_on_it": true, "levels_with_every_charge_at_the_chosen_site_eV": {"(+2/+1)": {"r²SCAN": 0.25, "HSE06": 0.13, "DD-PBE0": -0.31, "HISS": -0.26, "HSE06, relaxed": 0.1}, "(+1/0)": {"r²SCAN": -0.83, "HSE06": -1.17, "DD-PBE0": -1.62, "HISS": -1.61, "HSE06, relaxed": -1.21}}, "correlation_energy_U_there,_the_second_electron's_level_less_the_first's_eV": {"r²SCAN": -1.08, "HSE06": -1.3, "DD-PBE0": -1.32, "HISS": -1.35, "HSE06, relaxed": -1.31}, "notes": ["At charge +2, the film doesn't go back once the defect is undone, but in r²SCAN stays 0.09 eV over where it began."], "note_on_the_runs": "A run of rough relaxations has up to four, with the time of all and the steps of the longest.", "run_times": ["rough r²SCAN relaxations of a search, in our DFT code, 31 runs (179 to 180 atoms): 152 to 1,870 s each on 4 vCPUs (AMD EPYC, Intel Xeon).", "relaxations with a learned potential, and not DFT, 2 runs (179 atoms): 5 s each on one shared H100.", "r²SCAN relaxation and single point, in our DFT code, 4 runs (179 to 180 atoms): 233 to 625 s each on 8 vCPUs (AMD EPYC, Intel Xeon).", "single points in HSE06, DD-PBE0, HISS, with the search for lower states, in our DFT code, 3 runs (179 atoms): 38 to 174 s each on one H100.", "HSE06 relaxation and single point, in our DFT code (179 atoms): 388 s on 16 vCPUs (AMD EPYC 9R45).", "HSE06 relaxation and single point, in our DFT code, 2 runs (179 atoms): 29 to 76 s each on one H100.", "the molecule O₂ in each method, in our DFT code (2 atoms): 44 s on one H200.", "r²SCAN force constants by finite differences, in our DFT code (180 atoms): 248 s on 8 vCPUs (AMD EPYC).", "rough r²SCAN relaxations of a search, in our DFT code (180 atoms): 8 s on one H200.", "r²SCAN relaxation and single point, in our DFT code (180 atoms): 14 s on one H200.", "single points in HSE06, DD-PBE0, HISS, with the search for lower states, in our DFT code (180 atoms): 48 s on one H200.", "HSE06 relaxation and single point, in our DFT code (180 atoms): 20 s on one H200.", "single points in r²SCAN, HSE06, DD-PBE0, HISS, with the search for lower states, in our DFT code (180 atoms): 136 s on one H200.", "single points in HSE06, with the search for lower states, in our DFT code (180 atoms): 41 s on one H200."]}